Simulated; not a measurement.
{"formula": "SmPd2Ge2", "space_group": "I4/mmm", "property": "phonon spectrum", "method": {"name": "harmonic phonons by finite displacements in r²SCAN", "program": "Our DFT code for the forces and phonopy 4.13 for the interpolation, with our own scripts for the force constants and sums", "known_error": "In our tests on crystals that r²SCAN makes metals without moments, the entropy at 298 K was typically 2% from the measured one and at worst 13% too low (13 crystals), the highest optical frequency at Γ, without any longitudinal shift, typically 4% and at worst 14% (14), and the zone's boundary wasn't tested."}, "notes": ["The force constants are from frozen waves at 10 distinct wavevectors, on a superlattice that is at least 12 Å across.", "The electrons are smeared by 0.15 eV, which weakens any anomaly that comes from the Fermi surface.", "The sums over the modes are given whether or not the crystal survives to each temperature, and leave out anharmonicity, thermal expansion and the electrons' part.", "The sums also lack the part of the 4f electrons that are held in the core.", "The k-points can move a metal's low modes far: in our tests a denser mesh raised one by half in one metal, and made a large imaginary one real in another.", "An instability that the Fermi surface causes between the calculated wavevectors could be missed, as could a weak one to a uniform strain.", "The Debye temperature is that of a Debye spectrum with the same mean frequency, and can lie far from the usual one, which rests on the sound waves.", "The dispersion's lines are in the reciprocal axes of the conventional cell, and run from Γ up to the wave that doubles the primitive cell. A point with * is interpolated, which is least sure for the lowest branches, and can make a real mode imaginary.", "Wavevectors q are in the reciprocal axes of the conventional cell.", "Our tests of these vibrations against measurement had no crystal with a partly filled 4f shell in the core.", "The remaining notes are on the crystal's structure and ground state.", "Sm is calculated as trivalent, with its 4f electrons held in the core, so their moment and levels are left out. Its PAW file is pslibrary's, regenerated with an added f projector that was set by agreement with VASP."], "caution": "The crystal's structure or ground state is in some doubt; see the notes after the results.", "values": {"has_imaginary_modes": false, "highest_frequency_cm-1": 259, "optical_frequencies_at_gamma_cm-1": [73, 73, 101, 101, 104, 110, 182, 199, 199, 207, 207, 248], "frequencies_at_zone_boundary_cm-1": {"q = (1/2, 0, 1/2)": [49, 56, 67, 82, 84, 92, 104, 106, 119, 176, 188, 194, 198, 198, 247], "q = (0, 0, 1)": [60, 60, 69, 69, 85, 93, 93, 113, 121, 158, 194, 194, 210, 210, 259], "q = (1/2, 1/2, 0)": [68, 69, 78, 89, 91, 96, 118, 119, 144, 184, 189, 191, 193, 199, 236]}, "dispersion_cm-1": {"(ζ, 0, 0)": {"ζ = 0": [0, 0, 0, 73, 73, 101, 101, 103, 110, 182, 199, 199, 207, 207, 248], "ζ = 1/4*": [33, 43, 65, 74, 88, 91, 97, 102, 111, 178, 193, 198, 204, 205, 249], "ζ = 1/2": [49, 54, 66, 78, 84, 92, 104, 109, 122, 176, 192, 193, 198, 198, 246], "ζ = 3/4*": [51, 58, 68, 77, 87, 91, 96, 114, 120, 169, 187, 194, 206, 208, 251], "ζ = 1": [60, 60, 69, 69, 85, 93, 93, 113, 121, 158, 194, 194, 210, 210, 259]}, "(ζ, ζ, 0)": {"ζ = 0": [0, 0, 0, 73, 73, 101, 101, 103, 110, 182, 199, 199, 207, 207, 248], "ζ = 1/8*": [32, 33, 51, 71, 80, 95, 97, 106, 110, 180, 195, 199, 205, 207, 249], "ζ = 1/4": [57, 59, 77, 89, 90, 92, 95, 96, 117, 177, 189, 199, 199, 206, 246], "ζ = 3/8*": [69, 70, 81, 88, 92, 95, 102, 119, 129, 182, 188, 190, 199, 201, 240], "ζ = 1/2": [68, 69, 78, 89, 91, 96, 118, 119, 144, 184, 189, 191, 193, 199, 236]}, "(0, 0, ζ)": {"ζ = 0": [0, 0, 0, 73, 73, 101, 101, 103, 110, 182, 199, 199, 207, 207, 248], "ζ = 1/4*": [19, 19, 36, 73, 73, 101, 101, 104, 108, 180, 198, 198, 209, 209, 248], "ζ = 1/2": [37, 37, 67, 73, 73, 98, 98, 105, 107, 175, 196, 196, 210, 210, 250], "ζ = 3/4*": [52, 52, 72, 72, 83, 95, 95, 111, 111, 165, 195, 195, 211, 211, 255], "ζ = 1": [60, 60, 69, 69, 85, 93, 93, 113, 121, 158, 194, 194, 210, 210, 259]}}, "density_of_states": {"bin_width_cm-1": 20, "percent_of_modes": [0, 1, 6, 14, 23, 13, 3, 0, 5, 19, 9, 0, 6]}, "mean_frequency_cm-1": 133, "mean_frequency_by_element_cm-1": {"Sm": 90, "Pd": 115, "Ge": 172}, "debye_temperature_of_the_mean_frequency_K": 254, "widest_gap_cm-1": 25, "branch_groups": [{"branches": 9, "range_cm-1": [0, 144], "kinetic_energy_percent": {"Pd": 51, "Sm": 33, "Ge": 17}}, {"branches": 5, "range_cm-1": [158, 211], "kinetic_energy_percent": {"Ge": 71, "Pd": 28}}, {"branches": 1, "range_cm-1": [236, 259], "kinetic_energy_percent": {"Ge": 94}}], "zero_point_energy_meV_per_atom": 24.7, "vibrational_free_energy_meV_per_atom": {"50 K": 24, "100 K": 18, "200 K": -6, "298 K": -42, "600 K": -195, "1000 K": -457}, "vibrational_entropy_J_per_K_mol_atoms": {"50 K": 5.6, "100 K": 15.6, "200 K": 30.1, "298 K": 39.4, "600 K": 56.5, "1000 K": 69.2}, "isochoric_heat_capacity_J_per_K_mol_atoms": {"50 K": 10.2, "100 K": 18.3, "200 K": 22.8, "298 K": 24.0, "600 K": 24.7, "1000 K": 24.9}, "isochoric_specific_heat_at_298_K_J_per_g_K": 0.236, "mean_on_site_force_constant_N_per_m": {"Sm": 76, "Pd": 99, "Ge": 142}, "rms_displacement_along_one_axis_at_298_K_Å": {"Sm": 0.087, "Pd": 0.099, "Ge": 0.091}, "rms_displacement_along_one_axis_at_0_K_Å": {"Sm": 0.036, "Pd": 0.041, "Ge": 0.042}, "rms_displacement_by_axis_at_298_K_Å": {"Sm": {"c": 0.092, "perpendicular to c": 0.084}, "Pd": {"c": 0.098, "perpendicular to c": 0.1}, "Ge": {"c": 0.088, "perpendicular to c": 0.092}}}, "structure": {"cell": {"a": 4.276, "c": 10.142}, "sites": [["Sm", "2a", 0, 0, 0], ["Pd", "4d", 0, 0.5, 0.25], ["Ge", "4e", 0, 0, 0.3792]], "relaxed_in": "r²SCAN", "starting_structure": "a calculated one from the Materials Project"}, "ground_state": {"method": "r²SCAN", "program": "our DFT code", "energy_above_hull_meV_per_atom": 0, "magnetic_order_without_4f_moments": "none"}, "notes_on_the_results": {"notes": ["The zone's boundary is listed only where a wave doubles the cell. The softest mode there has 70% of its kinetic energy on Pd and 30% on Ge, and moves the atoms mostly perpendicular to c. Pd moves furthest.", "The remaining notes are on the crystal's structure and ground state.", "Learned potentials relaxed some other structures of this formula and put them higher, and DFT didn't calculate them, so one may still be lower."]}, "run_times": {"this_property": ["Our DFT code, r²SCAN single point (5 atoms, 1,024 k-points): 23 s on 4 vCPUs (Intel Xeon).", "Our DFT code, r²SCAN single point, 35 runs: from 11 s (5 atoms, 1,024 k-points) to 5.2 min (20 atoms, 256 k-points) on 16 vCPUs, summing to 47 min.", "phonopy, phonon spectrum and thermal properties from given force constants (5 atoms): 1 s on 4 vCPUs (AMD EPYC).", "phonopy, phonon density of states from given force constants (5 atoms): 1 s on 4 vCPUs (AMD EPYC).", "phonopy, phonon dispersion from given force constants (5 atoms): 1 s on 4 vCPUs (AMD EPYC).", "Together these used 13 vCPU-hours."]}}